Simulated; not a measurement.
{"formula": "CrTi2(PO4)3", "space_group": "C2/c", "property": "lattice thermal conductivity", "of": {"temperature_K": 300}, "method": {"name": "harmonic phonons by finite displacements in r²SCAN+U", "program": "Our DFT code for the forces and phonopy 4.13 for the interpolation, with our own scripts for the force constants and sums", "known_error": "In our tests of r²SCAN, 11 of 136 crystals with a measured structure had an imaginary mode, and in 7 crystals whose lowest mode was at 20i to 73i cm⁻¹, VASP's lay within 9 cm⁻¹ of it."}, "notes": ["The remaining notes are on the crystal's structure and ground state.", "In our tests on oxides, the gap in r²SCAN with a U missed measured ones by 0.5 eV on average, and was about as often too wide as too narrow.", "r²SCAN+U can choose the wrong magnetic order, or give one to a crystal that really has none.", "With a U, an order of the d orbitals can distort a crystal far more than it really does."], "caution": "Some of these results are doubtful; see the notes after them.", "structure": {"cell": {"a": 14.885, "b": 8.639, "c": 8.415, "beta": 124.34}, "sites": [["Cr", "4c", 0.25, 0.25, 0], ["Ti", "8f", 0.1053, 0.2494, 0.5676], ["P", "4e", 0, 0.5435, 0.25], ["P", "8f", 0.1451, 0.1076, 0.2402], ["O", "8f", 0.0353, 0.1553, 0.0627], ["O", "8f", 0.0578, 0.443, 0.4304], ["O", "8f", 0.0889, 0.3511, 0.7672], ["O", "8f", 0.1569, 0.1622, 0.4232], ["O", "8f", 0.1602, 0.0686, 0.756], ["O", "8f", 0.2333, 0.1821, 0.2204]], "relaxed_in": "r²SCAN+U (U = 1 eV on Cr and 1.4 eV on Ti)", "starting_structure": "a calculated one from the Materials Project"}, "values": {"conductivity_W_per_m_K": null}, "ground_state": {"method": "r²SCAN+U", "program": "our DFT code", "energy_above_hull_meV_per_atom": 40, "magnetic_order": "antiferromagnetic", "kind_of_order_is_decided_in_this_method": false}, "notes_on_the_results": {"notes": ["No conductivity was calculated, since the Boltzmann equation needs every phonon to be real.", "With so small a gap the electrons are smeared by 0.15 eV, as a metal's are, which can put some of them across it.", "There are imaginary modes at 6 of the 6 wavevectors that were calculated. The lowest calculated mode is 294i cm⁻¹ at Γ. It has 89% of its kinetic energy on O and 10% on Ti. O moves furthest. So the crystal, as calculated, would distort at 0 K.", "Its d or f orbitals are ordered, and how its modes split depends on which of their states the search found.", "The remaining notes are on the crystal's structure and ground state.", "The crystal's relaxation began in space group R-3c with 36 atoms in the primitive cell, and didn't keep that symmetry.", "The magnetic order is undecided, since the lowest states are too close to rank with confidence."]}, "run_times": {"this_property": ["Our DFT code, r²SCAN+U single point, 203 runs (spin-polarised): from 96 s (72 atoms, 64 k-points) to 23 min (144 atoms, 32 k-points) on 16 vCPUs, summing to 26 h.", "Our DFT code, r²SCAN+U single point, 50 runs (144 atoms, 32 k-points, spin-polarised): 3.0 to 12 min each on 32 vCPUs, summing to 5.9 h.", "phonopy, phonon spectrum and thermal properties from given force constants (36 atoms): 3 s on 4 vCPUs (AMD EPYC).", "phonopy, phonon density of states from given force constants (36 atoms): 2 s on 4 vCPUs (AMD EPYC).", "Together these used 609 vCPU-hours."]}}